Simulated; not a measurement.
{"formula": "K2CaYbSb2", "space_group": "P-4m2", "property": "spin–orbit splittings at the band edges", "method": {"name": "r²SCAN with spin–orbit coupling", "program": "dft", "known_error": "In our tests on 11 semiconductors with no atom heavier than tellurium, r²SCAN's split-off energies were typically 5% under the measured ones (in Carrier and Wei, arXiv:cond-mat/0403409), while its gaps are usually too narrow, and its spin splittings have had only one test against measurement (Sakano et al., arXiv:1205.3005)."}, "notes": ["The bands, and so the gap, were made self-consistent with spin–orbit coupling, with no atom moved.", "The remaining notes are on the crystal's structure and ground state.", "r²SCAN binds trivalent Yb too weakly, by about 0.6 eV for each Yb atom beyond its usual error, and divalent YbCl₂ by 0.4, in our tests against measurement.", "r²SCAN puts ytterbium's filled 4f states too high, so the real gap may be much wider than r²SCAN's.", "With spin–orbit coupling a gap in r²SCAN+rVV10 is usually too narrow, so it needn't be nearer the real one than the gap without."], "values": {"r²SCAN_gap_without_the_coupling_eV": 0.21, "r²SCAN_gap_with_the_coupling_eV": 0.0}, "structure": {"cell": {"a": 5.25, "c": 8.254}, "sites": [["K", "2g", 0, 0.5, 0.3665], ["Ca", "1a", 0, 0, 0], ["Yb", "1b", 0.5, 0.5, 0], ["Sb", "2g", 0, 0.5, 0.7938]], "relaxed_in": "r²SCAN+rVV10", "starting_structure": "a calculated one from the Open Quantum Materials Database"}, "ground_state": {"method": "r²SCAN+rVV10", "program": "dft", "energy_above_hull_meV_per_atom": 18, "magnetic_order": "none"}, "notes_on_the_results": {"notes": ["With the coupling any gap is under 0.05 eV in this functional, so there are no band edges to tell of.", "The remaining notes are on the crystal's structure and ground state.", "Spin–orbit coupling takes the ground state's density of states at the Fermi level from 0.00 to 6.80 per eV per atom."]}, "run_times": {"this_property": ["r²SCAN single point, 2 runs (6 atoms): 7 s (36 k-points) and 18 s (150 k-points) on 4 vCPUs (Intel Xeon).", "r²SCAN single point with band energies, 2 runs (6 atoms, 100 k-points): 11 s (bands at 13 k-points) and 40 s (bands at 77 k-points) on 4 vCPUs (Intel Xeon).", "r²SCAN+SOC single point with band energies (6 atoms, 64 k-points, with a search for the band edges over many further k-points): 38 s on 16 vCPUs (Intel Xeon).", "Together these used 15 vCPU-minutes."]}}